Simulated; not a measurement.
{"formula": "BaRuSbO6", "space_group": "P312", "property": "phonon spectrum", "method": {"name": "harmonic phonons by finite displacements in r²SCAN", "program": "The DFT code for the forces and phonopy 4.13 for the dynamical matrices, with our own scripts for the force constants, their interpolation and the sums", "known_error": "In our tests of r²SCAN on magnetic insulators, mostly with a U, the highest optical frequency at Γ, without any longitudinal shift, was typically 1% from the measured one and at worst 35% (17 crystals), and the entropy, which lacks the spins' part, up to 22% too low (4). Those tests had phonopy's usual interpolation, and not this one, which hasn't been tested against measurement. It's least sure for the softest sound waves, which it can make too stiff or too soft, and so for the displacements, above all in layers, chains or molecules."}, "notes": ["The force constants are from frozen waves at 6 distinct wavevectors, on a superlattice that is at least 10 Å across.", "Its magnetic state has less symmetry than its space group, as has any distortion that comes with it, which can split modes, and where it makes two kinds of one named point, the softer is listed.", "The LO–TO splitting is from Born charges and ε∞ found by perturbation theory with PBEsol+U, on the crystal as relaxed in PBEsol+U, with a U of 3.5 eV on Ru, so the longitudinal modes and the highest frequency are less sure than the rest.", "The optical frequencies at Γ are without the shift of the longitudinal modes.", "The sums over the modes are given whether or not the crystal survives to each temperature, and leave out anharmonicity, thermal expansion and the spins' part.", "An instability between the calculated wavevectors could be missed, as could a weak one to a uniform strain.", "The Debye temperature is that of a Debye spectrum with the same mean frequency, and can lie far from the usual one, which rests on the sound waves.", "The values leave out spin–orbit coupling.", "The remaining notes are on the crystal's structure and ground state.", "The magnetic orders were compared without spin–orbit coupling, which is strong on Ru, and can change which is lowest.", "r²SCAN can choose the wrong magnetic order, or give one to a crystal that really has none."], "caution": "The crystal's structure or ground state is in some doubt; see the notes after the results.", "structure": {"cell": {"a": 5.273, "c": 5.782}, "sites": [["Ba", "1a", 0, 0, 0], ["Ru", "1d", "1/3", "2/3", 0.5], ["Sb", "1f", "2/3", "1/3", 0.5], ["O", "6l", 0.0054, 0.3849, 0.6901]], "relaxed_in": "r²SCAN", "starting_structure": "a calculated one from the Alexandria database"}, "values": {"has_imaginary_modes": false, "highest_frequency_cm-1": 680, "optical_frequencies_at_gamma_cm-1": [92, 92, 114, 149, 200, 203, 242, 284, 286, 287, 327, 329, 466, 469, 509, 510, 524, 525, 540, 593, 636, 641, 641, 671], "highest_longitudinal_frequency_at_gamma_cm-1": 672, "frequencies_at_zone_boundary_cm-1": {"L": [41, 67, 79, 101, 114, 126, 198, 203, 212, 231, 252, 262, 269, 329, 350, 467, 491, 497, 535, 548, 573, 580, 599, 633, 639, 654, 666], "M": [55, 61, 83, 99, 114, 122, 202, 203, 217, 235, 255, 258, 268, 326, 346, 464, 491, 496, 544, 550, 559, 569, 618, 638, 640, 658, 666], "A": [57, 57, 76, 76, 92, 147, 151, 190, 193, 250, 273, 288, 289, 329, 331, 468, 469, 508, 508, 535, 536, 541, 634, 634, 636, 670, 680]}, "dispersion_cm-1": {"(ζ, 0, 0)": {"ζ = 0": [0, 0, 0, 92, 102, 114, 149, 201, 204, 242, 284, 287, 314, 328, 331, 468, 498, 510, 524, 524, 540, 593, 633, 636, 641, 646, 671], "ζ = 1/4*": [37, 59, 82, 84, 112, 127, 144, 202, 211, 246, 268, 282, 289, 327, 339, 465, 495, 502, 531, 540, 547, 583, 626, 639, 640, 652, 669], "ζ = 1/2": [55, 61, 83, 99, 114, 122, 202, 203, 217, 235, 255, 258, 268, 326, 346, 464, 491, 496, 544, 550, 559, 569, 618, 638, 640, 658, 666]}, "(ζ, ζ, 0)": {"ζ = 0": [0, 0, 0, 92, 102, 114, 149, 200, 205, 242, 284, 286, 314, 328, 331, 467, 498, 509, 523, 525, 540, 593, 634, 637, 641, 647, 671], "ζ = 1/3*": [68, 69, 105, 105, 106, 128, 194, 194, 206, 232, 253, 279, 285, 304, 351, 472, 483, 492, 538, 552, 560, 579, 619, 635, 640, 653, 664], "ζ = 1/2": [55, 61, 83, 99, 114, 122, 202, 203, 217, 235, 255, 258, 268, 326, 346, 464, 491, 496, 544, 550, 559, 569, 618, 638, 640, 658, 666]}, "(0, 0, ζ)": {"ζ = 0": [0, 0, 0, 92, 92, 145, 157, 200, 203, 248, 284, 286, 287, 327, 329, 466, 469, 509, 510, 524, 525, 540, 636, 641, 641, 671, 672], "ζ = 1/4*": [35, 36, 61, 87, 87, 147, 155, 195, 198, 248, 279, 286, 289, 328, 331, 467, 469, 508, 510, 528, 531, 540, 636, 638, 638, 669, 677], "ζ = 1/2": [57, 57, 76, 76, 92, 147, 151, 190, 193, 250, 273, 288, 289, 329, 331, 468, 469, 508, 508, 535, 536, 541, 634, 634, 636, 670, 680]}}, "density_of_states": {"bin_width_cm-1": 40, "percent_of_modes": [0, 9, 9, 5, 4, 7, 10, 5, 6, 0, 0, 4, 7, 10, 5, 10, 8]}, "mean_frequency_cm-1": 360, "mean_frequency_by_element_cm-1": {"Ba": 91, "Ru": 265, "Sb": 225, "O": 443}, "debye_temperature_of_the_mean_frequency_K": 690, "widest_gap_cm-1": 108, "branch_groups": [{"branches": 15, "range_cm-1": [0, 355], "kinetic_energy_percent": {"O": 46, "Ba": 20, "Sb": 18, "Ru": 16}}, {"branches": 12, "range_cm-1": [463, 680], "kinetic_energy_percent": {"O": 92}}], "zero_point_energy_meV_per_atom": 66.9, "vibrational_free_energy_meV_per_atom": {"50 K": 67, "100 K": 64, "200 K": 54, "298 K": 36, "600 K": -54, "1000 K": -228}, "vibrational_entropy_J_per_K_mol_atoms": {"50 K": 2.1, "100 K": 6.1, "200 K": 14.0, "298 K": 20.7, "600 K": 35.6, "1000 K": 47.7}, "isochoric_heat_capacity_J_per_K_mol_atoms": {"50 K": 3.8, "100 K": 8.2, "200 K": 14.9, "298 K": 18.8, "600 K": 23.1, "1000 K": 24.2}, "isochoric_specific_heat_at_298_K_J_per_g_K": 0.372, "mean_on_site_force_constant_N_per_m": {"Ba": 81, "Ru": 590, "Sb": 541, "O": 215}, "rms_displacement_along_one_axis_at_298_K_Å": {"Ba": 0.096, "Ru": 0.071, "Sb": 0.071, "O": 0.094}, "rms_displacement_along_one_axis_at_0_K_Å": {"Ba": 0.039, "Ru": 0.032, "Sb": 0.032, "O": 0.057}, "rms_displacement_by_axis_at_298_K_Å": {"Ba": {"c": 0.079, "perpendicular to c": 0.103}, "Ru": {"c": 0.084, "perpendicular to c": 0.064}, "Sb": {"c": 0.081, "perpendicular to c": 0.065}, "O": {"c": 0.099, "perpendicular to c": 0.091}}}, "ground_state": {"method": "r²SCAN", "program": "dft", "energy_above_hull_meV_per_atom": 26, "magnetic_order": "antiferromagnetic"}, "notes_on_the_results": {"notes": ["For the interpolation, each force constant, apart from the dipoles' part, which is summed by Ewald's method, is shared among its pair's periodic images, with weights that fall as the seventh power of their distance, and the shares are then adjusted to meet Born and Huang's conditions of rotational invariance and zero stress. That leaves the modes at the superlattice's own wavevectors as they were calculated.", "The zone's boundary is listed only where a wave doubles the cell. The softest mode there has 49% of its kinetic energy on Ba, 19% on O, 18% on Sb and 14% on Ru, and moves the atoms mostly perpendicular to c.", "The forces are those of its calculated antiferromagnetic order at 0 K.", "The dispersion's lines are in the reciprocal axes of the conventional cell, and run from Γ up to the wave that doubles the primitive cell. A point with * is interpolated, which is least sure for the lowest branches, and can make a real mode imaginary, or an imaginary one real. At ζ = 0 the longitudinal modes have their shift for that direction. The moments make some equivalent directions unlike. Each line is only one of those, and its indices don't say which.", "The remaining notes are on the crystal's structure and ground state.", "A non-collinear magnetic order, of which none was calculated, is likely to be lower.", "Without a U, the gap in r²SCAN of a compound with moments on an open d shell can be several times too narrow."]}, "run_times": {"this_property": ["r²SCAN single point, 128 runs (spin-polarised): from 13 s (18 atoms, 96 k-points) to 49 s (36 atoms, 48 k-points) on 16 vCPUs (AMD EPYC), summing to 64 min.", "PBEsol+U single point (18 atoms, 36 k-points, spin-polarised): 21 s on 4 vCPUs (AMD EPYC).", "PBEsol+U single point (18 atoms, 128 k-points, spin-polarised): 19 s on 16 vCPUs (AMD EPYC).", "PBEsol+U relaxation (18 atoms, 36 k-points, spin-polarised, 6 steps): 15 s on 16 vCPUs (AMD EPYC).", "PBEsol+U single point with band energies, 2 runs (18 atoms, 128 k-points, spin-polarised): 18 s (bands at 10 k-points) and 27 s (bands at 66 k-points) on 16 vCPUs (AMD EPYC).", "PBEsol+U DFPT permittivity and Born charges with their ground state (18 atoms, 90 k-points, further k-points of its own for the field's response, spin-polarised): 63 s on 16 vCPUs (AMD EPYC).", "phonopy, phonon spectrum and thermal properties from given force constants (9 atoms): 3 s on 4 vCPUs (AMD EPYC).", "phonopy, phonon spectrum and thermal properties from given force constants (9 atoms): 13 s on 1 vCPU (Intel Xeon).", "phonopy, phonon density of states from given force constants (9 atoms): 5 s on 1 vCPU (Intel Xeon).", "phonopy, phonon dispersion from given force constants (9 atoms): 1 s on 1 vCPU (Intel Xeon).", "Together these used 18 vCPU-hours."]}}